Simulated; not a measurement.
{"formula": "BiZnO2F", "space_group": "P4mm", "property": "spin–orbit splittings at the band edges", "method": {"name": "r²SCAN with spin–orbit coupling", "program": "dft", "known_error": "In our tests on 11 semiconductors with no atom heavier than tellurium, r²SCAN's split-off energies were typically 5% under the measured ones (in Carrier and Wei, arXiv:cond-mat/0403409), while its gaps are usually too narrow, and its spin splittings have had only one test against measurement (Sakano et al., arXiv:1205.3005)."}, "notes": ["The bands, and so the gap, were made self-consistent with spin–orbit coupling, with no atom moved.", "Coordinates of k are in the reciprocal axes of the conventional cell.", "The remaining notes are on the crystal's structure and ground state.", "The gap of an oxide of Zn, Cd, In or tetravalent Sn in r²SCAN is often half the real one.", "With spin–orbit coupling a gap in r²SCAN is usually too narrow, so it needn't be nearer the real one than the gap without."], "caution": "Some of these results are doubtful; see the notes after them.", "values": {"r²SCAN_gap_without_the_coupling_eV": 1.54, "r²SCAN_gap_with_the_coupling_eV": 1.34, "valence_top_at": "M", "conduction_bottom_at": "near k = (0.02, 0.02, 0.5)", "valence_spin_splitting_meV": 0, "valence_spin_splitting_coefficient_α_eV_Å": "under 0.05", "conduction_spin_splitting_meV": 110, "conduction_spin_splitting_coefficient_α_eV_Å": 1.2}, "structure": {"cell": {"a": 3.823, "c": 4.951}, "sites": [["Bi", "1a", 0, 0, 0], ["Zn", "1b", 0.5, 0.5, 0.3766], ["O", "2c", 0.5, 0, 0.2331], ["F", "1b", 0.5, 0.5, 0.7693]], "relaxed_in": "r²SCAN", "starting_structure": "a calculated one from the Open Quantum Materials Database"}, "ground_state": {"method": "r²SCAN", "program": "dft", "energy_above_hull_meV_per_atom": 27, "magnetic_order": "none"}, "notes_on_the_results": {"notes": ["r²SCAN's gap with the coupling, 1.34 eV, is well under HSE06's with spin–orbit coupling, 2.40, which can make the spin splittings many times too large.", "Without the coupling, neither edge is a threefold level that lies clear of the other bands, so no split-off energy is given.", "Spins at the valence edge: the band's two branches lie within 1 meV of each other. Near M they have no splitting that is linear in k, or one with a coefficient under 0.05 eV Å. The fit gives about 0.039, which is too small to be resolved here.", "Spins at the conduction edge: the band's two branches lie 112 meV apart. The edge lies 0.048 Å⁻¹ from Z, where time reversal makes them meet, and 31 meV lower than the band there. Near Z they part by 2αk, with a linear coefficient α of 1.17 eV Å across [0 0 1] and next to nothing along it. The spins circle round the point at right angles to k, in Rashba's pattern. Their component along any one axis makes up at most 50% of their squared length, with each direction of k weighted by its splitting squared. Rashba's pattern makes up 100% of the spins' squared length, with the same weights."]}, "run_times": {"this_property": ["r²SCAN+SOC single point with band energies (5 atoms, 150 k-points, with a search for the band edges over many further k-points): 8 s on 16 vCPUs (AMD EPYC)."]}}